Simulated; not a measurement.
{"formula": "Zr4AuAlN2", "space_group": "P-6m2", "property": "orbital make-up of the electronic states", "method": {"name": "r²SCAN, with Löwdin's projections of the states", "program": "our DFT code", "known_error": "In our tests on 61 crystals, our DFT code and VASP agreed within 0.05 eV on a centre and 1 point on a share nine times in ten, but another choice of orbitals often changes a share by 10 to 60% of itself, and typically moves a centre by 0.1 eV, or by 0.3 for an early metal's d and 0.7 for a metal's p."}, "notes": ["Our DFT code projects the states on free atoms' orbitals, made orthogonal by Löwdin's method, and our own script averages over energy, so counts and shares are approximate.", "A shell's centre is the mean energy of the middle 80% of its filled states, over all its element's atoms, and its marks are the means around their 10% and 90% points. Its count includes its share of the bonds, so a formally empty shell has one too.", "What a shell has below the lowest energy that is counted, as in the 2s bands of N, O and F, is left out, so its count can be short.", "Energies are from the Fermi level, and states are counted down to −12 eV. A shell may have gaps between its marks, so its centre is a mean and needn't be a level. Weight in a distant band can pull a mark far out, and the centre too.", "Densities of states are of both spins, and are converged to about 5%, except beside narrow peaks and in dips. Those at the Fermi level are averaged over about 0.1 eV, so beside a steep edge they take in its tail.", "The rest of the states lies in shells that aren't named, such as most elements' outer s, or in no orbital, as between the atoms. Most metals' empty p shells aren't projected on, so their neighbours' counts and shares take in part of that weight.", "These states are calculated without spin–orbit coupling, which would split Au 5d."], "values": {"filled_shells": {"Zr 4d": {"electrons_per_atom": 2.8, "centre_eV": -2.66, "lower_mark_eV": -5.8, "upper_mark_eV": -0.3}, "Au 5d": {"electrons_per_atom": 9.5, "centre_eV": -4.61, "lower_mark_eV": -5.5, "upper_mark_eV": -3.3}, "Al 3p": {"electrons_per_atom": 2.2, "centre_eV": -2.25, "lower_mark_eV": -5.7, "upper_mark_eV": -0.9}, "N 2p": {"electrons_per_atom": 4.0, "centre_eV": -5.16, "lower_mark_eV": -6.2, "upper_mark_eV": -4.0}}, "states_at_the_fermi_level_per_eV_per_atom": 0.41, "mean_states_per_eV_per_atom_in_ranges_from_the_fermi_level": {"−1.5 to 0 eV": 0.58, "−0.3 to 0 eV": 0.58, "0 to 0.3 eV": 0.34, "0 to 1.5 eV": 0.41}, "shares_at_the_fermi_level_percent": {"Zr 4d": 73, "N 2p": 5, "Al 3p": 5, "Au 5d": 4, "the rest": 14}, "states_at_the_fermi_level_per_eV_per_atom_of_its_element": {"Zr 4d": 0.6, "Au 5d": 0.12, "Al 3p": 0.15, "N 2p": 0.077}}, "structure": {"cell": {"a": 3.277, "c": 14.159}, "sites": [["Zr", "2g", 0, 0, 0.337], ["Zr", "2h", "1/3", "2/3", 0.159], ["Au", "1a", 0, 0, 0], ["Al", "1d", "1/3", "2/3", 0.5], ["N", "2i", "2/3", "1/3", 0.2464]], "relaxed_in": "r²SCAN", "starting_structure": "a calculated one from the Open Quantum Materials Database"}, "ground_state": {"method": "r²SCAN", "program": "our DFT code", "energy_above_hull_meV_per_atom": 98, "magnetic_order": "none"}, "notes_on_the_results": {"notes": ["Within 1.5 eV of the Fermi level the density of states, per eV and atom and averaged over about 0.1 eV, is highest (0.80) at −1.15 eV. It stays above half of that from −2.12 to −0.88 eV, which reaches beyond those 1.5 eV. Within 1.5 eV of the Fermi level it is lowest (0.21) at +0.45 eV."]}, "run_times": {"this_property": ["Our DFT code, r²SCAN single point with density of states (8 atoms, 432 k-points, 2,645-point k-mesh for the density of states): 85 s on 4 vCPUs (Intel Xeon)."]}}